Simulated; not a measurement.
{"formula": "Sc2TiTe4", "space_group": "C2/m", "property": "refractive index and optical absorption", "method": {"name": "r²SCAN+rVV10 by independent particles, moved to HSE06's gap, without excitons, local fields, phonons or spin–orbit coupling", "program": "dft", "known_error": "We have no test on magnets, and in our tests on 54 other crystals with direct gaps over 1.2 eV, it missed the refractive index measured below the gap by 3% on average."}, "notes": ["HSE06 can hold up moments and open a false gap in a compound that is really a metal, as many with one d electron or a mixed valence are.", "The onsets share the error of HSE06's gap. In our tests on 44 magnetic insulators of 3d metals, HSE06 missed the measured gap, mostly an edge of absorption, by 0.7 eV on average, and was usually too wide.", "The remaining notes are on the crystal's structure and ground state.", "r²SCAN+rVV10 can choose the wrong magnetic order, or give one to a crystal that really has none."], "caution": "Some of these results are doubtful; see the notes after them.", "values": {"refractive_index_at_long_wavelengths": 3.66, "electronic_permittivity": 13.4, "refractive_index_at_589_nm": 3.19, "refractive_index_at_589_nm_by_polarisation": {"at 17° from a": 2.94, "at 13° from b": 3.27, "at 19° from c": 3.44}, "birefringence_at_long_wavelengths": 0.618, "birefringence_at_589_nm": 0.495, "abbe_number": null, "onset_of_direct_absorption_at_1_per_μm_eV": 1.06, "onset_above_band_gap_eV": 0.19, "onset_of_direct_absorption_at_10_per_μm_eV": 1.23, "direct_absorption_at_589_nm_per_μm": 27, "efficiency_of_an_ideal_solar_cell_0.5_μm_thick_by_direct_absorption_percent": 24.0}, "structure": {"cell": {"a": 14.997, "b": 4.091, "c": 7.177, "beta": 118.82}, "sites": [["Sc", "4i", 0.2525, 0, 0.2341], ["Ti", "2a", 0, 0, 0], ["Te", "4i", 0.1157, 0, 0.7817], ["Te", "4i", 0.3745, 0, 0.7077]], "relaxed_in": "r²SCAN+rVV10", "starting_structure": "a calculated one from the Alexandria database"}, "ground_state": {"method": "r²SCAN+rVV10", "program": "dft", "energy_above_hull_meV_per_atom": 0, "magnetic_order": "antiferromagnetic"}, "notes_on_the_results": {"notes": ["Every transition is moved up by 0.65 eV, which makes the least direct gap 1.06 eV, as in HSE06. The band gap in HSE06 is 0.87 eV, and without phonons nothing is absorbed between the two.", "The transition across r²SCAN+rVV10's least direct gap is weak: its Kane energy 2|p|²/m is 0.23 eV, as a mean over polarisations. The first transition at that point whose mean Kane energy is 1 eV or more lies 2.45 eV higher.", "The polarisations' onsets lie close together: their spread, from where one reaches 1 per μm to where all do, is 0.06 eV.", "Up to 8 eV, the mean ε₂, smoothed by 0.1 eV, has peaks of 12 at 1.5 eV and 12 at 3.2 eV.", "Light of 589 nm lies above the direct gap, so the index there is the real part of a complex one, which we haven't tested and which can change fast with the wavelength. The mean index doesn't rise from 656 nm to 486, where it is 3.42 and 3.38, so it has no Abbe number.", "Sunlight (AM1.5G) offers 52.1 mA/cm² above the band gap of 0.87 eV, of which a film 500 nm thick on a mirror, with no reflection at its front, absorbs 45.2 by direct transitions. With only the radiative loss of a perfect absorber with that gap, a film's efficiency would be 24.0%. That is as uncertain as the absorption near the edge.", "The shift exceeds the gap that it corrects, so the strength of the absorption near the edge is uncertain. Where that absorption is strong, the index is uncertain too, even at long wavelengths. In a magnet one shift for all transitions is crude, and those within an ion's own shell, which colour many such crystals, are missing. If p, d or f levels of Te form a band edge, spin–orbit coupling mixes them, which can brighten a weak or forbidden transition, though not one that parity forbids.", "The remaining notes are on the crystal's structure and ground state.", "Calculated moments can open a gap as narrow as this crystal's in one that is really a metal, as r²SCAN's do in TaSe₂, though a real gap may also be wider."]}, "run_times": {"this_property": ["HSE06 single point with band energies, 2 runs (14 atoms, 3×3×3 k-mesh, bands at 11 k-points, spin-polarised): 91 to 95 s each on 16 vCPUs (AMD EPYC).", "PBEsol+U single point, 2 runs (14 atoms, 8 k-points, spin-polarised): 12 to 16 s each on 4 vCPUs (AMD EPYC).", "PBEsol+U search for the lowest filling of the orbitals (14 atoms, 8 k-points, spin-polarised, light settings): 65 s on 4 vCPUs (AMD EPYC).", "r²SCAN+rVV10 single point with independent-particle optics (14 atoms, 120 k-points, 60-point k-mesh for the optics, 197 bands, k·p interpolation between the k-points, spin-polarised): 1.8 min on 16 vCPUs (AMD EPYC).", "r²SCAN+rVV10 single point with independent-particle optics (14 atoms, 120 k-points, 1 k-point for the optics, 49 empty bands, spin-polarised): 99 s on 16 vCPUs (AMD EPYC).", "Together these used 1.8 vCPU-hours."]}}